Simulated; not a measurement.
{"formula": "MgS2O7", "space_group": "P-1", "property": "point defect", "of": {"defect": "Zn on Mg's site", "site": ["Mg", "1h", 0.5, 0.5, 0.5]}, "method": {"name": "r²SCAN supercell at one k-point, searched from several starting structures in PBEsol, corrected for its size, and set against HSE06's band edges", "program": "VASP 6.6.1, with our DFT code for the band edges and the permittivity, and pydefect 0.10.1 for the correction"}, "notes": ["An electron that might trap itself beside it wasn't sought. Only the nearest neighbours are listed, so longer bonds may be left out.", "The remaining notes are on the crystal's structure and ground state.", "The gap in r²SCAN is typically 20 to 30% too narrow, by our tests."], "caution": "Some of these results are doubtful; see the notes after them.", "structure": {"cell": {"a": 4.912, "b": 6.978, "c": 8.241, "alpha": 92.39, "beta": 94.72, "gamma": 105.92}, "sites": [["Mg", "1a", 0, 0, 0], ["Mg", "1h", 0.5, 0.5, 0.5], ["S", "2i", 0.0032, 0.6427, 0.2661], ["S", "2i", 0.3689, 0.7506, 0.811], ["O", "2i", 0.0885, 0.8072, 0.1643], ["O", "2i", 0.1597, 0.3208, 0.6034], ["O", "2i", 0.159, 0.8596, 0.8199], ["O", "2i", 0.2175, 0.5245, 0.8624], ["O", "2i", 0.2308, 0.5571, 0.3155], ["O", "2i", 0.3969, 0.1894, 0.0633], ["O", "2i", 0.4464, 0.7294, 0.6469]], "relaxed_in": "r²SCAN", "starting_structure": "a calculated one from the Materials Project"}, "values": {"stable_charges": null, "transition_levels": null, "formation_energy_with_fermi_level_at_valence_band_top_eV": null, "formation_energy_with_fermi_level_in_mid_gap_eV": null}, "ground_state": {"method": "r²SCAN", "program": "our DFT code", "energy_above_hull_meV_per_atom": 0, "magnetic_order": "none"}, "notes_on_the_results": {"notes": ["Charges from +2 to −4 were calculated, in a supercell of 60 atoms whose images lie 9.6 Å apart. There, at one mean-value k-point, away from Γ, VASP relaxed 25 defect structures with PBEsol, and then, with r²SCAN, the best at each charge that the defect held. A relaxation stops, often at its first step in the second functional, once it is predicted to gain under 4 meV more in the first or 8 meV in the second, and that gain is counted. One that runs out of steps may have up to 50 meV left. The size correction (after Kumagai and Oba) uses a static permittivity of 3.8 to 5.1 by axis. Of two sites it is on the one that is lowest at a charge of 0, by 0.05 eV in PBEsol. Its other charges were started only there, and on another site its levels may differ.", "The band edges are HSE06's, by our DFT code, 7.9 eV apart. Aligned by the mean electrostatic potential, HSE06's valence-band top lies 0.87 eV below r²SCAN's, and its conduction-band bottom 0.44 eV above r²SCAN's, whose gap is 6.55 eV with the supercell's settings. Unless it is said below, a deep level stays put while those edges move, so its depth changes by that edge's shift.", "The defect's levels aren't settled, since at a charge of −3 and −4 the whole cell rearranged. Started from the same rearrangement, the perfect supercell gains nothing that matters in PBEsol, so the rearrangement is the defect's own, and reaches too far for this cell.", "The study goes on without counting those runs of the defect, so none of the numbers below is settled. That leaves no calculated state at a charge of −3 and −4, though one there may be stable. It may lie far lower, so any formation energy below may be far too high, and any charge beyond those that were calculated is a guess. As the Fermi level rises through the gap, the defect's charge goes from +1 to 0, then −2. (+1/0) lies 1.16 eV above the valence-band top and 6.70 eV below the conduction-band bottom: its hole traps itself on a pair of O that were 2.43 Å apart. That comes from the closed shell's own orbital, counted from the band edge, which avoids the self-interaction that spreads such a carrier. This level moves with that edge, so HSE06's shift is no part of its depth. This study doesn't try the perfect crystal, which may trap a hole as deeply by itself. (0/−2) lies 5.33 eV above the valence-band top and 2.53 eV below the conduction-band bottom. It takes more than one electron at once (negative U), and there the charge −1 lies 0.22 eV higher.", "At a charge of 0, it has 6 O at 2.07 Å, where Mg had 6 O at 2.06 Å. At a charge of −2, it has 6 O at 1.91 to 2.17 Å, where Mg had 6 O at 2.06 Å, and 2 O atoms have moved 0.9 to 1.1 Å off their sites. At a charge of +1 the defect has the trapped hole. It is shared by two O, which close from 2.43 to 2.25 Å and hold 46% and 43% of its orbital.", "Formation energy, not settled: 0.08 eV with the Fermi level in mid-gap (−1.08 eV at the valence-band top and −4.98 eV at the conduction-band bottom), under the conditions of growth that favour the defect most, with chemical potentials, counted from the elements at 0 K, of −4.35 eV for Zn and −7.89 eV for Mg, in equilibrium with solid ZnS₂O₇ (structure by analogy). Where the energy is below zero, the defect would form until it had moved the Fermi level.", "At a charge of −2 the defect can capture a hole from the valence-band top, which frees 5.11 eV. Its luminescence isn't settled, since its levels aren't, so these numbers are only for information. The atoms then move, by 10.0 amu^½ Å in mass-weighted distance, and give 1.49 eV to phonons, so the emission peaks at 3.61 eV. Of that relaxation, 0.30 eV is the correction for the cell's size, mostly for the ions' polarisation beyond it. The motion and its forces are only those within the cell. By the forces that set off that motion, the phonons' mean energy is 67 meV, and so the Huang–Rhys factor is 22. That makes the band 0.74 eV wide at half its height in the cold, and 0.80 eV at 300 K. The two states' parabolas cross 2.2 eV up, which is the classical barrier to capture without light. Any error in HSE06's gap passes into these energies. This capture is at the level (−1/−2), 5.11 eV above the valence-band top and 2.76 eV below the conduction-band bottom. That isn't among the levels above, since the state at a charge of −1 misses being stable by 0.22 eV where it comes nearest. In that state, with one unpaired electron and 70% of the atoms' spin on one S and two O, it has 6 O at 1.98 to 2.10 Å, where Mg had 6 O at 2.06 Å.", "At a charge of −2, −3 and −4 at least one starting structure didn't settle, or rearranged the whole cell, and is left out.", "These further numbers aren't settled. States at a charge of −3 and −4 aren't counted, since the whole cell rearranged. If they are counted, then by r²SCAN's own states, at +2, +1, 0, −1, −2, −3 and −4, without the trapped one, (0/−4) lies 2.66 eV below the conduction-band bottom, and the uncounted state at a charge of −3 misses being stable by 1.55 eV."], "on_the_method": {"known_error": "This sort of defect wasn't checked systematically, but donors' levels deeper than 0.1 eV were 0.4 eV from measured ones on average, and anion vacancies' 0.6 eV; formation energies were 0.5 eV off for Schottky and Frenkel pairs, nearly all in halides, and a like calculation of neutral oxygen vacancies was 0.8 eV off."}}, "run_times": {"this_property": ["Our DFT code, r²SCAN single point (20 atoms, 40 k-points): 12 s on 4 vCPUs (Intel Xeon 6975P-C).", "Our DFT code, HSE06 single point (20 atoms, 24 k-points): 55 s on 16 vCPUs (Intel Xeon).", "Our DFT code, r²SCAN single point with band energies (20 atoms, 72 k-points, bands at 4 k-points): 14 s on 4 vCPUs (AMD EPYC 9R45).", "Our DFT code, r²SCAN DFPT Γ-point phonons, permittivity and Born charges with their ground state (20 atoms, 40 k-points, further k-points of its own for the field's response): 4 s on one H100 GPU.", "pydefect, finite-size charge corrections, 32 runs: 2 to 4 s each on 4 vCPUs, summing to 72 s.", "Its runs, timed or not, include those on the perfect crystal, and any on an element, but not those behind its hull of competing phases."]}}